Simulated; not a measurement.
{"step": "Al(C2H5)(acac)* → Al(acac)* + C2H5*", "abbreviations": {"acac": "acetylacetonate, C5H7O2"}, "face": "IrAl(110)", "about": "Part of a network of reactions for the thermal atomic layer deposition of IrAl on itself. The slab was cut from the crystal at rev-vdW-DF2's lattice (a = 3.006 Å), and is 6.5 Å thick, with its lowest 50% of atoms held and Al and Ir outermost. In rev-vdW-DF2 it had the lowest surface energy, by only 1 to 3%, of 8 endings of 5 low-index faces that aren't polar, each in its smallest cell, at chemical potentials midway between those of the film's equilibria with its two neighbouring solids. In rev-vdW-DF2's tests of this slab with Cl, CO and an adatom, a finer k-mesh than the energies' moved an energy of adsorption by up to 0.04 eV (2.2%), a wider cell (where the site was the same) by 0.02 eV (1.0%), and more held layers by 0.08 eV (4.1%), where the percentages are of those energies' mean size.", "method": "Plane-wave PAW DFT in our DFT code. rev-vdW-DF2 made the structures and vibrations, from starts that learned potentials proposed, and r²SCAN+rVV10, optB88-vdW and RPBE are single points on those structures. optB88-vdW is close kin to rev-vdW-DF2, so their agreement shows little, and RPBE has no dispersion, so it binds large fragments too weakly. A star marks what is adsorbed. Each fragment is alone in its cell on a clean face, where a film that grows is crowded and rough. Energies are electronic, with no zero-point energy unless they say so. The slab is Al56Ir56, with its lowest 56 atoms held, in a cell of 1.79 nm² by 27.5 Å, with a dipole correction. Its k-mesh is 2×2 shifted for structures and 2×2 shifted for energies, which are extrapolated from a Gaussian smearing of 0.2 eV. Each energy had a search for lower electronic states. rev-vdW-DF2's also tested for a magnet, and the other methods have spin only where it found one. Wavenumbers are with the slab held still, so by the reduced mass the stretch of a bond to one of its atoms is too low, by up to about half where that atom is much the lighter. Reactants and products are each at their lowest found, and apart, from runs that aren't among those timed here. Atoms count as bonded within 1.22 times the sum of their covalent radii plus 0.1 Å, and hollows of different stacking aren't told apart.", "search": "The learned potential PET-MAD began 18 scans and 40 guesses with the bonds half made, and refined the lowest, which it also tried at 24 other places. Another learned potential climbed from 32 copies of the lowest tops. DFT tried 2 of the lowest paths, and a lower one may exist. Moves between sites and conformers are taken to be faster than the step. One calculator jumped between all these structures, which is the likely cause of any warning on its trajectory's energy.", "known_errors": ["Against 15 barriers of small molecules on Ru, Rh, Ir and NiAl, derived from measurements (three are those of functionals that match molecular beams, one of them RPBE), the mean absolute error was 0.41 eV (46% of the mean size) in rev-vdW-DF2, 0.50 (55%) in r²SCAN+rVV10, 0.35 (39%) in optB88-vdW and 0.16 (18%) in RPBE. On average rev-vdW-DF2 put the 7 from the gas 0.56 eV (77%) too low, the 5 splittings on the surface 0.29 eV (31%) too low and the 3 recombinations 0.28 eV (22%) too high. In rev-vdW-DF2, 29 differences between them of over 0.2 eV (0.87 on average) were 58% off, and 86% had the right sign. So rev-vdW-DF2 missed our pass mark (0.2 eV and 25%, with differences under 50% off and 85% right in sign). RPBE met it. Trends between faces are barely tested. No measured case had a halogen, a precursor or a large ligand, or was on Mo or a silicide.", "In all 26 whole reactions that were checked against tabulated enthalpies (of metal halides, carbonyls and RuO₄), all four methods put the way from the gaseous precursor to the film too far uphill, by a mean 1.6 to 1.9 eV a molecule (47% to 57% of the mean size). Their spread doesn't show this error, and how it's shared among the steps is unknown.", "A random 162 steps were searched again on PET-MAD alone, about three times as hard and from another seed. In rev-vdW-DF2 its top was over 0.1 eV lower (about 14% of a typical barrier) in 24, and that much higher in 11. Only 10 of the lower ones were converged saddles that lead to the products, and those were at most 0.5 eV lower.", "As a test of the program alone, VASP made r²SCAN+rVV10 single points on the same structures for 1099 steps of smaller fragments without spin. Its barriers differed from our DFT code's by a mean 0.004 eV (0.6% of their mean size), and by at most 0.03."], "outcome": "The top is a saddle that was converged on DFT's forces, with a negative curvature along its mode. DFT relaxations from its two sides gave the structures before and after it. Those could stop at 0.05 eV/Å, so either may be a shelf and no true minimum.", "top_above_the_reactants_eV": {"rev-vdW-DF2": 0.84, "r²SCAN+rVV10": 0.83, "optB88-vdW": 0.84, "RPBE": -0.08, "range": "0.92 eV, 142% of their mean size (0.01 eV without RPBE)"}, "reaction_energy_eV": {"rev-vdW-DF2": 0.17, "r²SCAN+rVV10": 0.19, "optB88-vdW": 0.17, "RPBE": -0.79, "range": "0.98 eV, 297% of their mean size (0.02 eV without RPBE)", "signs": "differ, but only by RPBE's"}, "rates": {"about": "By transition-state theory, at kT/h over the highest in free energy of the top and the two sides, with no tunnelling, diffusion or count of equivalent paths. Where two fragments meet, a constant is per site, and is to be multiplied by both coverages. The adsorbate's atoms vibrate harmonically on a rigid slab, with imaginary modes and those under 50 cm⁻¹ raised to that, which understates the entropy of what is loosely bound.", "°C": [200, 300, 400], "forward": {"rev-vdW-DF2_zero_point_change_to_the_top_eV": 0.02, "rev-vdW-DF2_prefactor_over_the_top_at_300_°C_per_s": "4.9e+14", "log10_rate_constant_per_s": {"rev-vdW-DF2": [5.4, 7.1, 8.3], "r²SCAN+rVV10": [5.5, 7.2, 8.4], "optB88-vdW": [5.5, 7.2, 8.4], "RPBE": [13.0, 13.1, 13.1], "range": [7.6, 6.0, 4.8], "range_without_RPBE": [0.1, 0.1, 0.1]}}, "backward": {"rev-vdW-DF2_zero_point_change_to_the_top_eV": -0.01, "rev-vdW-DF2_prefactor_over_the_top_at_300_°C_per_s": "9.5e+11", "log10_rate_constant_per_s": {"rev-vdW-DF2": [4.9, 6.1, 7.0], "r²SCAN+rVV10": [5.2, 6.4, 7.2], "optB88-vdW": [4.9, 6.2, 7.0], "RPBE": [2.2, 3.7, 4.7], "range": [3.0, 2.7, 2.5], "range_without_RPBE": [0.3, 0.3, 0.2]}}}, "in_rev-vdW-DF2": {"apart": {"Al(C2H5)(acac)*": "Al to 2 Al and 1 Ir; C to 1 Ir (×3); O to 1 Al (×2)", "Al(acac)*": "Al to 2 Al and 2 Ir", "C2H5*": "C to 1 Ir"}, "along_the_path": {"before": {"eV_against_the_top_on_the_structures_mesh": -0.32, "parting_Al1–C2_Å": 2.28, "bonded": "Al to 2 Al and 2 Ir; C to 1 Ir"}, "top": {"eV_against_the_top_on_the_structures_mesh": 0.0, "parting_Al1–C2_Å": 2.77, "bonded": "Al to 1 Al and 1 Ir; C to 1 Ir"}, "after": {"eV_against_the_top_on_the_structures_mesh": -0.64, "parting_Al1–C2_Å": 4.5, "bonded": "Al to 2 Al and 2 Ir; C to 1 Ir"}}, "at_the_top": {"bonds_to_the_slab_Å": {"Al1–Ir(s)": [2.31], "Al1–Al(s)": [3.12], "C2–Ir(s)": [2.2]}, "own_bonds_Å": {"C2–C5": 1.53, "C9–C13": 1.49, "Al1–O14": 1.82, "C13–O14": 1.3, "C13–C15": 1.4, "C15–C17": 1.4, "C17–C18": 1.49, "Al1–O22": 1.81, "C17–O22": 1.29}, "bader_charge_e": 1.01, "bader_charges_e": {"Al1": 2.21, "C2": -0.15, "C5": 0.02, "C9": 0.02, "C13": 0.72, "O14": -1.31, "C15": -0.04, "C17": 0.73, "C18": 0.02, "O22": -1.31}, "work_function_eV": {"clean": 5.18, "with_it": 3.67}, "d_band_centre_of_the_bonded_atoms_when_clean_eV": -1.7, "largest_move_of_a_slab_atom_Å": 0.25, "wavenumbers_cm-1": "43i 7 32 41 67 91 107 113 126 132 138 168 169 211 241 267 307 362 403 413 421 541 551 615 637 646 694 794 924 936 940 952 984 1004 1009 1017 1019 1173 1175 1276 1286 1341 1342 1349 1362 1404 1408 1414 1415 1423 1430 1432 1501 1530 2828 2863 2921 2939 2949 2951 2960 3000 3006 3060 3061 3124", "structure_Å": "Al1 0.00 0.00 2.06; C2 -2.25 -1.60 2.19; H3 -2.81 -0.71 2.51; H4 -1.29 -1.58 2.74; C5 -2.95 -2.83 2.79; H6 -2.37 -3.76 2.63; H7 -3.08 -2.72 3.88; H8 -3.95 -2.99 2.35; C9 1.28 -1.80 5.54; H10 1.08 -2.83 5.20; H11 2.36 -1.64 5.39; H12 1.03 -1.70 6.60; C13 0.52 -0.85 4.67; O14 0.85 -0.88 3.41; C15 -0.47 -0.01 5.19; H16 -0.68 -0.06 6.26; C17 -1.17 0.92 4.42; C18 -2.20 1.83 5.01; H19 -3.17 1.63 4.53; H20 -2.29 1.71 6.10; H21 -1.94 2.88 4.77; O22 -0.98 1.07 3.15; Al(s) -1.94 1.18 -0.08; Ir(s) 0.56 0.29 -0.17; Ir(s) -1.97 -1.50 0.01"}}, "notes": ["Whatever has over nine atoms other than H is in a wider cell than the rest. Each energy is taken against its own cell's clean slab.", "In RPBE the top lies below the reactants or the products, so the barrier is only the rise to the higher of those."], "run_times": ["a search for a fragment's poses with the learned potential PET-MAD (134 atoms): 837 s on 16 vCPUs (AMD EPYC).", "a search for a step's saddles with the learned potential PET-MAD (134 atoms): 2,176 s on 16 vCPUs (AMD EPYC).", "rev-vdW-DF2 search for a saddle and its ends in our DFT code, with the learned potential PET-MAD choosing the steps, 2 runs (134 atoms): 249 to 2,018 s each on 16 vCPUs (AMD EPYC, Intel Xeon).", "rev-vdW-DF2 relaxation of a slab in our DFT code (112 atoms): 81 s on 16 vCPUs (AMD EPYC).", "rev-vdW-DF2 single point on a slab in our DFT code, with a search for lower electronic states, 3 runs (112 to 134 atoms): 55 to 534 s each on 16 vCPUs (AMD EPYC).", "r²SCAN+rVV10 single point on a slab in our DFT code, with a search for lower electronic states, 2 runs (112 to 134 atoms): 190 to 202 s each on 16 vCPUs (AMD EPYC).", "optB88-vdW single point on a slab in our DFT code, with a search for lower electronic states, 2 runs (112 to 134 atoms): 88 to 286 s each on 16 vCPUs (AMD EPYC, Intel Xeon).", "RPBE single point on a slab in our DFT code, with a search for lower electronic states, 2 runs (112 to 134 atoms): 42 to 48 s each on 16 vCPUs (AMD EPYC).", "searches for saddles and their ends with a learned potential, and not DFT (134 atoms): 49 s on one shared H100.", "rev-vdW-DF2 force constants of an adsorbate by finite differences in our DFT code, 4 runs (134 atoms): 885 to 1,830 s each on 16 vCPUs (AMD EPYC, Intel Xeon)."]}